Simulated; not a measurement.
{"material": "amorphous Si₇₁Sr₂₉ oxynitride with 59% N", "family": "silicate glasses and oxynitrides", "design": {"base": "Si", "second": "Sr", "second_percent": 29, "third": null, "third_percent": 0, "fourth": null, "fourth_percent": 0, "nitrogen": 59}, "nominal_atomic_percent": {"N": 33.57, "O": 23.33, "Si": 30.6, "Sr": 12.5}, "method": "One cell of this glass, which learned potentials quenched from the melt and DFT then relaxed. One cell's values scatter about the glass's. Springs kept the hot anions from pairing. So fast a quench leaves more disorder than a real glass has, and the composition may really crystallise or unmix. VASP then calculated the cells in r²SCAN+rVV10 at one k-point, without spin. A cell counts as relaxed if no force is over 0.15 eV/Å. A learned potential proposes how the ions follow a strain or a field, and directions in which it slides are pinned. That can leave one cell's modulus a fifth too high. The moduli are Voigt's averages, an upper bound. Neighbours are counted within 1.32 times the cation's usual distance to its three nearest anions, and their means are over the cations. The mean bond length averages each kind of bond's median. The formation energy is from the elements' crystals and molecules, whose runs had their own cutoff and k-meshes, with no correction. The electrons' responses are plain r²SCAN's. The spectrum is of independent electrons on a finer mesh, with the empty bands raised by HSE06's shift. Tauc's line is fitted where α is 30,000 to 200,000 per cm, and no gap is given where it ends well below the cells' lowest transitions. The index is at 633 nm, from ε∞ in a finite field, with that spectrum's dispersion.", "check_against_measurements": {"summary": "Against measurements on dense films and bulk glasses of oxides and oxynitrides, this method's mean error, and its root-mean-square error in a change, were: density 1% low and 5% (45 cases); Young's modulus 18% low and 21% (29 cases); index 1% high and 3% (34 cases); dielectric constant κ 3% low and 37% (76 cases); Tauc gap 13% low and 23% (31 cases, and 1 with no value). Over amorphous materials of all sorts, they were 1% high and 2% for 50 bond lengths, and 1% high and 13% for 53 coordination numbers. No formation energy or thermal conductivity was compared.", "properties": {"density": {"bar": "met", "least_change_taken_as_resolved": "12%"}, "Young's modulus": {"bar": "missed, with an error in a change of 21% (23% among films), against a bar of 11% and 64% for predicting no change", "least_change_taken_as_resolved": "26%"}, "refractive index": {"bar": "missed, with an error in a change of 4.1% among films, against a bar of 3.5% and 19% for predicting no change", "least_change_taken_as_resolved": "7%"}, "dielectric constant κ": {"bar": "missed, with an error in a change of 37% (45% among films), against a bar of 15% and 90% for predicting no change", "least_change_taken_as_resolved": "45%"}, "Tauc gap": {"bar": "missed, with an error in a change of 23%, against a bar of 9% and 39% for predicting no change", "least_change_taken_as_resolved": "26%"}, "mean bond length": {"bar": "missed, with an error in a change of 2.7% among films, against a bar of 2% and 22% for predicting no change", "least_change_taken_as_resolved": "4%"}, "mean coordination number": {"bar": "missed, with an error in a change of 13% (15% among films), against a bar of 10% and 69% for predicting no change", "least_change_taken_as_resolved": "17%"}}}, "atoms_in_the_cell": {"N": 34, "O": 24, "Si": 31, "Sr": 13}, "density_g_per_cm3": 3.426, "youngs_modulus_gpa": 111.238, "mean_coordination": 5.045, "mean_bond_length_angstrom": 2.152, "formation_energy_ev_per_atom": -1.966, "static_dielectric_constant": 9.58, "refractive_index": 1.847, "tauc_gap_ev": 4.645, "bulk_modulus_gpa": 70.171, "shear_modulus_gpa": 45.007, "electronic_dielectric_constant": 3.319, "hse06_gap_between_levels_at_gamma_ev": 4.164, "failures": [], "structure_from_the_learned_potential": {"cubic_cell_side_angstrom": 11.213, "positions_angstrom": {"N": [[3.097, 10.918, 7.541], [1.056, 9.456, 5.896], [4.344, 6.473, 7.169], [6.929, 9.408, 8.175], [2.069, 2.3, 7.064], [9.14, 3.202, 0.542], [1.289, 7.024, 7.07], [5.271, 9.826, 2.011], [3.782, 2.541, 2.867], [10.972, 4.883, 4.54], [2.946, 9.433, 0.406], [8.651, 6.46, 3.93], [8.389, 0.684, 8.127], [7.961, 8.8, 10.674], [10.295, 1.814, 9.696], [11.083, 0.429, 7.01], [8.735, 6.757, 8.68], [5.223, 7.617, 3.863], [7.565, 0.605, 4.659], [7.612, 9.153, 3.837], [10.215, 10.44, 4.26], [9.74, 8.472, 2.134], [1.814, 2.373, 10.446], [5.334, 4.911, 2.589], [4.3, 3.805, 8.275], [10.536, 7.769, 10.713], [8.832, 1.034, 2.126], [6.916, 7.474, 1.957], [9.041, 9.811, 6.296], [11.189, 7.688, 4.223], [2.603, 6.966, 4.897], [10.295, 2.83, 7.146], [5.518, 8.328, 10.712], [8.397, 3.979, 9.255]], "O": [[10.527, 5.978, 2.021], [4.309, 7.169, 1.387], [2.203, 4.922, 0.124], [11.178, 1.213, 0.873], [9.661, 9.43, 8.8], [0.346, 2.221, 4.86], [0.741, 9.901, 2.292], [5.496, 3.106, 0.56], [5.935, 10.98, 10.276], [2.526, 4.692, 6.314], [1.155, 7.546, 1.456], [10.943, 2.971, 2.598], [6.238, 5.616, 8.855], [6.268, 4.666, 6.438], [7.366, 6.066, 11.022], [2.831, 8.813, 3.067], [0.892, 11.0, 10.173], [8.889, 2.958, 4.159], [11.018, 4.416, 10.214], [4.676, 1.757, 6.098], [6.561, 2.511, 2.995], [3.823, 9.343, 5.383], [1.721, 4.51, 8.725], [2.633, 0.404, 5.151]], "Si": [[6.962, 7.638, 0.173], [1.418, 3.999, 10.283], [9.944, 2.128, 1.514], [3.273, 1.157, 6.612], [9.216, 8.052, 9.655], [2.734, 3.76, 7.689], [7.982, 1.664, 3.414], [3.646, 8.136, 4.294], [5.13, 3.204, 2.138], [0.432, 2.015, 6.51], [10.822, 9.163, 3.321], [9.924, 1.39, 8.055], [8.374, 7.814, 3.02], [8.477, 10.402, 4.731], [10.306, 6.208, 3.793], [0.533, 1.318, 10.485], [4.489, 8.851, 0.805], [9.7, 3.428, 10.195], [5.345, 6.535, 2.504], [10.747, 7.356, 1.087], [10.711, 10.343, 5.962], [2.601, 10.214, 6.095], [6.492, 9.542, 9.792], [2.802, 6.327, 6.554], [1.988, 8.949, 1.681], [1.107, 7.739, 5.531], [8.375, 10.215, 7.862], [6.16, 8.858, 2.979], [10.524, 3.329, 4.171], [5.229, 5.085, 7.639], [7.803, 5.541, 9.387]], "Sr": [[4.469, 3.977, 4.942], [5.009, 0.523, 3.942], [9.814, 10.378, 0.346], [1.62, 1.217, 2.908], [10.683, 5.272, 7.616], [4.516, 5.134, 10.662], [1.129, 8.997, 8.93], [7.529, 2.552, 6.585], [6.886, 7.444, 6.566], [7.162, 1.849, 10.52], [1.814, 5.21, 2.431], [3.475, 0.396, 10.033], [7.952, 4.734, 2.045]]}}, "structure_relaxed_by_dft": {"cubic_cell_side_angstrom": 11.162, "positions_angstrom": {"N": [[3.126, 10.87, 7.517], [1.066, 9.429, 5.849], [4.349, 6.445, 7.06], [6.901, 9.32, 8.101], [2.092, 2.285, 7.059], [9.133, 3.243, 0.574], [1.298, 7.008, 7.031], [5.248, 9.799, 1.951], [3.747, 2.523, 2.873], [10.912, 4.878, 4.568], [2.909, 9.376, 0.362], [8.577, 6.44, 3.927], [8.342, 0.649, 8.104], [7.928, 8.75, 10.607], [10.201, 1.774, 9.696], [11.032, 0.422, 6.995], [8.714, 6.699, 8.635], [5.192, 7.588, 3.833], [7.518, 0.61, 4.657], [7.558, 9.134, 3.807], [10.173, 10.418, 4.225], [9.678, 8.434, 2.112], [1.797, 2.384, 10.382], [5.284, 4.885, 2.547], [4.326, 3.791, 8.217], [10.508, 7.72, 10.666], [8.782, 1.045, 2.111], [6.876, 7.436, 1.931], [9.013, 9.751, 6.254], [11.113, 7.669, 4.207], [2.573, 6.929, 4.832], [10.271, 2.824, 7.152], [5.483, 8.262, 10.633], [8.303, 3.918, 9.221]], "O": [[10.457, 5.936, 2.036], [4.265, 7.134, 1.361], [2.163, 4.938, 0.13], [11.148, 1.223, 0.896], [9.637, 9.367, 8.75], [0.37, 2.211, 4.87], [0.72, 9.863, 2.245], [5.469, 3.062, 0.553], [5.875, 10.904, 10.181], [2.518, 4.666, 6.264], [1.152, 7.493, 1.484], [10.921, 2.967, 2.626], [6.192, 5.645, 8.828], [6.309, 4.691, 6.407], [7.356, 6.017, 10.978], [2.821, 8.843, 3.053], [0.879, 10.948, 10.141], [8.85, 2.949, 4.151], [10.948, 4.399, 10.095], [4.708, 1.758, 6.079], [6.524, 2.525, 2.998], [3.827, 9.29, 5.368], [1.763, 4.536, 8.687], [2.652, 0.411, 5.136]], "Si": [[6.929, 7.589, 0.154], [1.401, 4.008, 10.225], [9.916, 2.145, 1.534], [3.299, 1.156, 6.597], [9.189, 7.993, 9.608], [2.751, 3.753, 7.651], [7.94, 1.667, 3.415], [3.621, 8.105, 4.261], [5.094, 3.176, 2.128], [0.451, 2.002, 6.52], [10.763, 9.134, 3.291], [9.866, 1.377, 8.034], [8.319, 7.788, 3.003], [8.442, 10.365, 4.704], [10.236, 6.186, 3.806], [0.523, 1.322, 10.448], [4.452, 8.804, 0.759], [9.627, 3.409, 10.153], [5.303, 6.508, 2.479], [10.698, 7.309, 1.093], [10.674, 10.3, 5.932], [2.612, 10.165, 6.082], [6.451, 9.466, 9.71], [2.791, 6.303, 6.491], [1.974, 8.909, 1.66], [1.096, 7.713, 5.493], [8.347, 10.136, 7.817], [6.119, 8.831, 2.933], [10.484, 3.319, 4.202], [5.234, 5.089, 7.592], [7.759, 5.498, 9.341]], "Sr": [[4.481, 3.988, 4.912], [4.984, 0.505, 3.914], [9.786, 10.35, 0.318], [1.601, 1.174, 2.918], [10.645, 5.254, 7.591], [4.489, 5.091, 10.632], [1.161, 8.91, 8.958], [7.338, 2.468, 6.636], [6.87, 7.399, 6.459], [7.16, 1.755, 10.572], [1.774, 5.109, 2.441], [3.462, 0.424, 9.989], [7.907, 4.705, 2.073]]}}, "run_times": ["melt and quench on the learned potential PET-MAD-S 1.6 (with VASP's single points, to correct its pressure), 6 runs (100 to 102 atoms): 6,196 to 7,216 s each on 4 vCPUs (AMD EPYC).", "r²SCAN+rVV10 relaxation in VASP, 6 runs (100 to 102 atoms): 306 to 831 s each on 16 vCPUs (AMD EPYC, Intel Xeon).", "r²SCAN response to a field in VASP, 4 runs (100 to 102 atoms): 547 to 1,784 s each on 16 vCPUs (AMD EPYC, Intel Xeon).", "r²SCAN+rVV10 force constants in VASP, 4 runs (100 to 102 atoms): 424 to 631 s each on 16 vCPUs (AMD EPYC, Intel Xeon).", "r²SCAN+rVV10 elastic constants in VASP, 6 runs (100 to 102 atoms): 463 to 987 s each on 16 vCPUs (AMD EPYC).", "HSE06 levels in VASP, 4 runs (100 to 102 atoms): 143 to 281 s each on 16 vCPUs (AMD EPYC, Intel Xeon).", "r²SCAN optical spectrum in VASP, 4 runs (100 to 102 atoms): 493 to 1,038 s each on 16 vCPUs (AMD EPYC)."]}